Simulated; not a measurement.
{"formula": "BaCu2SnS4", "space_group": "P3_121", "property": "point defect", "of": {"defect": "Cu on Sn's site"}, "method": {"name": "DD-RSH-CAM supercell at one k-point, with the atoms held where r²SCAN left them after a search in PBEsol, and corrected for its size", "program": "VASP 6.6.1, with our DFT code for the band gap and the permittivities, and pydefect 0.10.1 for the correction"}, "notes": ["Charges from +3 to −3 were calculated, in a supercell of 72 atoms whose images lie 11.1 Å apart. There, at one mean-value k-point, away from Γ, VASP relaxed 22 defect structures with PBEsol, and then, with r²SCAN, the best at each charge that the defect held. A relaxation stops, often at its first step in the second functional, once it is predicted to gain under 4 meV more in the first or 8 meV in the second, and that gain is counted. One that runs out of steps may have up to 50 meV left. The size correction (after Kumagai and Oba) uses a static permittivity of 11.2 to 11.8 by axis.", "Each charge's spin was chosen at a k-point that splits degenerate levels, and in PBEsol unless another came close there, so a higher one may be the true one. Only the nearest neighbours are listed, so longer bonds may be left out.", "The remaining notes are on the crystal's structure and ground state.", "r²SCAN puts Cu's and Ag's filled d levels too high, so such a compound's gap is typically 0.6 to 1.1 eV too narrow, and can close."], "caution": "Some of these results are doubtful; see the notes after them.", "values": {"host_band_gap_eV": 2.21, "stable_charges": null, "transition_levels": [{"charges": "0/-2", "above_valence_band_eV": null, "below_conduction_band_eV": null}]}, "structure": {"cell": {"a": 6.389, "c": 15.718}, "sites": [["Ba", "3a", 0.4261, 0, "1/3"], ["Cu", "6c", 0.0635, 0.4321, 0.4214], ["Sn", "3b", 0.2945, 0, "5/6"], ["S", "6c", 0.0601, 0.5582, 0.0469], ["S", "6c", 0.1124, 0.7653, 0.502]], "relaxed_in": "r²SCAN", "starting_structure": "a calculated one from the Materials Project"}, "ground_state": {"method": "r²SCAN", "program": "our DFT code", "energy_above_hull_meV_per_atom": 0, "magnetic_order": "none"}, "notes_on_the_results": {"notes": ["VASP then ran DD-RSH-CAM on six of the defect's structures and on the perfect cell, with the atoms held. Those are the states that were stable in r²SCAN or might become so, with any other spin that lay lowest in PBEsol but that neither of the two could hold, and the hybrid hasn't tested any other charge. The valence-band top is the perfect cell's highest level, moved by r²SCAN's step from its k-point to the true top, and the gap of 2.2 eV is DD-RSH-CAM's by our DFT code. These values leave out spin–orbit coupling, which narrows the ground state's gap by 0.02 eV. DD-RSH-CAM's share of exact exchange falls from 100% at short range to 13% at long range, which is the inverse of the crystal's electronic permittivity, and is half way between at 0.4 Å. In our tests DD-RSH-CAM gives Cu₂O its measured gap, but makes those of CuCl, CuBr and CuI 0.5 to 0.8 eV too wide.", "A charge of +2 isn't counted, since its last carriers may belong to the host, and stay near the defect only in so small a cell. But it may be a real state of the defect.", "At a charge of +1 and −1 it was run only without spin, between two states that have spin. So a lower state there may have been missed, and the level that skips it isn't settled.", "As the Fermi level rises through the gap, the defect's charge seems to go from +2 to 0, then −2. (+2/0) isn't settled, and came out 0.29 eV above the valence-band top and 1.92 eV below the conduction-band bottom. It takes more than one electron at once (negative U), and there the charge +1 lies 1.02 eV higher. (0/−2) isn't settled, and came out 1.18 eV above the valence-band top and 1.03 eV below the conduction-band bottom. It takes more than one electron at once (negative U), and there the charge −1 lies 1.09 eV higher.", "Counting from the valence-band top, the study from r²SCAN's energies, in HSE06's gap of 1.6 eV, has (0/−1) at 0.82 eV; (−1/−2) at 1.21 eV. That puts (0/−1) 0.79 eV and (−1/−2) 0.39 eV below HSE06's conduction-band bottom.", "At a charge of −2, with one unpaired electron and 89% of the atoms' spin on one Cu, it has 4 S at 2.30 to 2.35 Å, where Sn had 4 S at 2.43 Å. At a charge of 0, with one unpaired electron and 91% of the atoms' spin on three Cu, it has 4 S at 2.27 to 2.33 Å, where Sn had 4 S at 2.43 Å. At a charge of +2, with one unpaired electron and 90% of the atoms' spin on three Cu, it has 4 S at 2.18 to 2.31 Å, where Sn had 4 S at 2.43 Å, and 2 S atoms have moved 0.9 Å off their sites, and two S have formed a bond of 2.13 Å.", "At a charge of 0, DD-RSH-CAM leaves a force of 1.1 eV/Å, net of any in the perfect cell, on an atom, so that state might gain up to some tenths of an eV by relaxing.", "Where Cu has a partly filled d or f shell, its levels are less sure, since its structures and spins come from semilocal functionals, and a hybrid too can misplace such a shell. That near the valence-band top, and at so high a charge, (+2/0) may not lie in the gap at all, given the error of the correction for the cell's size. Not every starting structure settled in the search for a distortion that traps a hole at a charge of −1, so a lower state at a charge of 0 may have been missed.", "The closed shell at a charge of −3 didn't come out stable, but may be, since in r²SCAN the size correction and the valence-band top's move to HSE06's come to over two thirds of its level's height.", "In r²SCAN another spin lay about as low at a charge of −1. The hybrid may not have been run with that spin, so such a charge may be more stable than it seems here."], "on_the_method": {"known_error": "This sort of defect wasn't checked systematically, but donors' levels deeper than 0.1 eV were 0.4 eV from measured ones on average, and anion vacancies' 0.2 eV."}}, "run_times": {"this_property": ["Our DFT code, r²SCAN DFPT permittivity and Born charges with their ground state (24 atoms, 72 k-points, further k-points of its own for the field's response): 3.2 min on 16 vCPUs (AMD EPYC).", "Our DFT code, RPA@r²SCAN dielectric matrix at one q-point with its ground state (24 atoms, 4 k-points, 2,318 empty bands, 100 eV screening cutoff): 2.2 min on 16 vCPUs (AMD EPYC).", "Our DFT code, DD-RSH-CAM single point (24 atoms, 36 k-points): 4.9 min on 16 vCPUs (AMD EPYC).", "Our DFT code, DD-RSH-CAM's screened stand-in single point with band energies (24 atoms, 36 k-points, bands at 1 k-point): 5.8 min on 16 vCPUs (AMD EPYC).", "Our DFT code, HSE06 single point with band energies (24 atoms, 36 k-points, bands at 1 k-point): 5.0 min on 16 vCPUs (AMD EPYC).", "Our DFT code, r²SCAN single point with band energies (24 atoms, 50 k-points, bands at 4 k-points): 34 s on 4 vCPUs (AMD EPYC).", "Our DFT code, r²SCAN DFPT Γ-point phonons, permittivity and Born charges with their ground state (24 atoms, 72 k-points, further k-points of its own for the field's response): 6.9 min on 16 vCPUs (Intel Xeon 6975P-C).", "pydefect, finite-size charge corrections, 30 runs: 2 to 3 s each on 4 vCPUs (AMD EPYC), summing to 80 s.", "Its runs, timed or not, include those on the perfect crystal, and the semilocal search for the defect's structures."]}}